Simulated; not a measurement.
{"formula": "NaCrGe2O6", "space_group": "C2/c", "property": "magnetic ordering temperature, exchange couplings and magnons", "method": {"name": "r²SCAN+U (U = 1 eV on Cr) fit to collinear orders' energies, with a classical Monte Carlo", "program": "The DFT code and UppASD 6.0.2", "known_error": "On oxides and fluorides with a U it was mostly too low, and came within a quarter of the measured ordering temperature for 7 of 9 in our first test but only 1 of 11 in a second, where it gave 0.1 to 2 times the measured one, and it was far too high for a ferromagnetic iodide."}, "notes": ["These values belong to the calculated collinear order, which may well not be the real one, and another order would have others.", "The couplings are from the energies of collinear orders, with the relaxed crystal held. 14 runs were made, in cells of up to 40 atoms. The k-meshes have 24 to 45 points.", "The Curie–Weiss temperature is much rougher than an ordering temperature, and can have the wrong sign where couplings compete.", "A coupling's neighbours are the number of such pairs that an atom of its first site has, on average.", "With the same couplings, quantum spins S would have mean-field and Curie–Weiss temperatures (S + 1)/S times as large as these classical ones.", "With a U the couplings and magnons may still be too strong. Classical spins order too low, which can hide that in the temperature.", "The remaining notes are on the crystal's structure and ground state.", "In our tests on oxides, the gap in r²SCAN with a U missed measured ones by 0.5 eV on average, and was about as often too wide as too narrow.", "r²SCAN+U can choose the wrong magnetic order, or give one to a crystal that really has none."], "caution": "The crystal's structure or ground state is in some doubt; see the notes after the results.", "values": {"curie_temperature_K": 11, "mean_field_temperature_K": 23, "curie_weiss_temperature_K": 23, "model_keeps_the_order": true, "magnon_bandwidth_meV": 8.0, "spin_wave_stiffness_meV_Å2": 7.7, "exchange_stiffness_pJ_per_m": 0.08, "mean_spins_with_what_they_induce_μB": {"Cr": 3.0}, "chief_couplings": [{"pair": "Cr–Cr", "distance_Å": 3.14, "neighbours": 2, "J_meV": 2.57}, {"pair": "Cr–Cr", "distance_Å": 5.68, "neighbours": 2, "J_meV": -0.04}, {"pair": "Cr–Cr", "distance_Å": 6.65, "neighbours": 4, "J_meV": 0.21}, {"pair": "Cr–Cr", "distance_Å": 6.96, "neighbours": 2, "J_meV": 0.04}]}, "structure": {"cell": {"a": 9.94, "b": 8.828, "c": 5.461, "beta": 107.35}, "sites": [["Na", "4e", 0, 0.1955, 0.25], ["Cr", "4e", 0, 0.588, 0.25], ["Ge", "8f", 0.2097, 0.0967, 0.772], ["O", "8f", 0.1055, 0.4176, 0.1285], ["O", "8f", 0.1369, 0.0167, 0.9975], ["O", "8f", 0.1394, 0.2739, 0.6849]], "relaxed_in": "r²SCAN+U (U = 1 eV on Cr)", "starting_structure": "a measured one from the Crystallography Open Database"}, "measured": ["The measured magnetic order is ferromagnetic, at 1.5 K, by neutron diffraction, on a powder (Tian et al., Physical Review B, 2019).", "The measured Curie temperature is 6 K, by magnetometry, on a powder (Nénert et al., Physical Review B, 2009).", "The measured Weiss temperature is 11.8 K, from the magnetic susceptibility, on a polycrystal (Tian et al., Physical Review B, 2019).", "A real order can be non-collinear, or repeat over a longer distance than any of the few arrangements that are calculated.", "A measured Weiss temperature is the intercept of a fit, and depends on the range that is fitted and on the crystal field as well as on the exchange."], "ground_state": {"method": "r²SCAN+U", "program": "dft", "energy_above_hull_meV_per_atom": 0, "magnetic_order": "ferromagnetic", "kind_of_order_is_decided_in_this_method": false}, "notes_on_the_results": {"notes": ["They are fitted to E = −Σ J e·e over pairs of unit vectors, so a positive J favours parallel spins. There are 5 couplings, out to 7.0 Å, which take in those of longer bonds. Of the couplings, 1 is too small to tell from none, and taken as none. The fit misses the energies by 0.05 meV per spin, where those energies span 6.0 meV per spin.", "All of one atom's couplings add up to: Cr +5.99 meV.", "In the model this order is stable against every small turn, so no spiral, canting or other order lies lower.", "The magnons are from linear spin-wave theory without anisotropy. Their stiffness is the geometric mean of three principal values that run from 5.6 to 15 meV Å².", "The remaining notes are on the crystal's structure and ground state.", "The magnetic order is undecided, since the lowest states are too close to rank with confidence.", "The gap depends on the order: in r²SCAN+U and on the same k-points, another state, with opposed spins and no net moment, has a gap that is 0.12 eV wider."]}, "run_times": {"this_property": ["r²SCAN+U single point, 2 runs (20 atoms, 45 k-points, spin-polarised): 16 to 26 s each on 4 vCPUs (AMD EPYC).", "r²SCAN+U single point, 12 runs (40 atoms, spin-polarised): from 12 s to 18 s (both of those: 24 k-points) on 16 vCPUs (AMD EPYC), summing to 2.9 min.", "UppASD, classical Heisenberg Monte Carlo temperature scan with the model's ground state and spin waves (2 spins and 10 couplings per cell, supercells of some thousands of spins): 24 s on 16 vCPUs (AMD EPYC).", "Together these used 56 vCPU-minutes."]}}